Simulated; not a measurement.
{"formula": "RbCeSe2", "space_group": "R-3m", "property": "surface energy and band edges", "of": {"face": "(1 0 -1 1)", "termination": "half a plane of Rb, with Se at 0.88 Å beneath it as cut"}, "method": {"name": "r²SCAN+rVV10 on a slab", "program": "dft", "known_error": "Magnets with a gap are untested, and on ten faces of other crystals ionisation energies were on average 0.8 eV too low in r²SCAN and 0.4 eV off in HSE06, and up to 1.7 and 1.1 too low."}, "notes": ["The slab was started in the crystal's magnetic order, and no other was tried at the face.", "Its f electrons can settle in other orbitals than the crystal's, which isn't checked directly. In our tests that moved a metal's surface energy by about 0.1 J/m², and made an oxide's far too high.", "The band edges are the crystal's own, and leave out the face's states in the gap.", "The moments are sizes, for each element's outermost atoms, however deep those lie. Each is within a sphere whose radius is about 0.4 of its atom's shortest bond, so a change in that bond at the face changes the value by that alone.", "The cut leaves half of one plane on each side, and a face that ends in a whole plane can have very different values.", "The cut breaks 8.6 Rb–Se (3.45 Å) and 5.7 Ce–Se (3.00 Å) bonds per nm², for the two new faces together.", "The slab's atoms weren't shaken in DFT, so any distortion that orders the orbitals at the face may have been missed. In our tests with a U on six faces whose ions have a choice of orbitals, shaking lowered two surface energies, by 12 and 23%.", "The slab is bare and stoichiometric. A learned potential (PET-OMat) chose its cut and starting positions, from which r²SCAN+rVV10 relaxed it, with its middle held. A reconstruction may have been missed.", "The remaining notes are on the crystal's structure and ground state.", "r²SCAN leaves the 4f electron of trivalent Ce at the Fermi level, which can make an insulator a metal. A partly filled 4f shell has several states in r²SCAN, and a calculation can end in one that is up to 0.1 eV per atom above the lowest.", "r²SCAN+rVV10 can choose the wrong magnetic order, or give one to a crystal that really has none."], "caution": "Some of these results are doubtful; see the notes after them.", "values": {"surface_energy_J_per_m2": 0.62, "ionisation_energy_eV": 3.08, "electron_affinity_eV": 2.09, "gap_at_face_eV": 0.82, "filled_surface_states_above_valence_top_eV": 0.17, "tensile_surface_stress_averaged_over_directions_N_per_m": 0.3, "outer_atoms_move_out_from_slab_middle_A": {"Rb": 0.06}, "moment_within_spheres_of_topmost_atoms_μB": {"Ce": 1.01}, "their_moment_within_spheres_in_the_crystal_μB": {"Ce": 1.01}}, "structure": {"cell": {"a": 4.394, "c": 23.62}, "sites": [["Rb", "3a", 0, 0, 0], ["Ce", "3b", 0, 0, 0.5], ["Se", "6c", 0, 0, 0.2343]], "relaxed_in": "r²SCAN+rVV10", "starting_structure": "a measured one from the Crystallography Open Database", "slab": {"atoms": 48, "thickness_A": 22.5, "surface_cell": {"a": 8.27, "b": 8.79, "gamma": 74.6}}}, "ground_state": {"method": "r²SCAN+rVV10", "program": "dft", "energy_above_hull_meV_per_atom": 0, "magnetic_order": "antiferromagnetic", "kind_of_order_is_decided_in_this_method": false}, "notes_on_the_results": {"notes": ["Those differ slightly, which adds to the error of any difference between the runs, and can by itself fail a check.", "A calculation of the band edges in HSE06 failed.", "The remaining notes are on the crystal's structure and ground state.", "The magnetic order is undecided, since the lowest states are too close to rank with confidence.", "Beside the open 4f shell of trivalent Ce, the gap in r²SCAN+rVV10 usually opens at the 4f levels, and one of this size was typically a third of HSE06's in our tests."]}, "run_times": {"this_property": ["The learned potential PET-OMat, first guess at the structure, which DFT may not use (8 atoms): 7 s on 4 vCPUs (Intel Xeon).", "The learned potential PET-OMat, screening and relaxations of candidate slabs, 3 runs (at most 96 atoms): from 25 s (1 face) to 3.4 min (13 faces) on 16 vCPUs, summing to 4.4 min.", "r²SCAN+rVV10 relaxation in a fixed cell, 4 runs (9 k-points, spin-polarised, cell with vacuum): from 64 s (32 atoms, 5 steps) to 5.9 min (48 atoms, 4 steps) on 16 vCPUs, summing to 12 min.", "r²SCAN+rVV10 single point, 9 runs (spin-polarised): from 9 s (8 atoms, 132 k-points) to 7.8 min (48 atoms, 16 k-points, cell with vacuum) on 16 vCPUs, summing to 15 min.", "r²SCAN+rVV10 single point with band energies, 2 runs (48 atoms, spin-polarised, cell with vacuum): 2.4 min (12 k-points, bands at 17 k-points) and 8.7 min (16 k-points, bands at 20 k-points) on 16 vCPUs.", "HSE06 single point with band energies (8 atoms, 30 k-points, bands at 6 k-points, spin-polarised): 2.8 min on 16 vCPUs (AMD EPYC).", "r²SCAN+rVV10 single point with band energies, 2 runs (8 atoms, bands at 1 k-point, spin-polarised): 55 s (30 k-points) and 78 s (80 k-points) on 4 vCPUs (Intel Xeon).", "r²SCAN+rVV10 single point with band energies (24 atoms, 28 k-points, bands at 26 k-points, spin-polarised, cell with vacuum): 49 min on 16 vCPUs (AMD EPYC).", "HSE06 single point, with its SCF unconverged, 4 runs (32 atoms, 4 k-points, spin-polarised, cell with vacuum): 9.4 to 32 min each on 16 vCPUs, summing to 67 min.", "r²SCAN+rVV10 relaxation in a fixed cell (16 atoms, 18 k-points, spin-polarised, cell with vacuum, 5 steps): 7.4 min on 16 vCPUs (Intel Xeon).", "r²SCAN+rVV10 relaxation in a fixed cell (24 atoms, 18 k-points, spin-polarised, cell with vacuum, 2 steps): 8.0 min on 32 vCPUs (Intel Xeon).", "r²SCAN+rVV10 single point, 2 runs (28 k-points, spin-polarised, cell with vacuum): 4.7 min (16 atoms) and 21 min (24 atoms) on 16 vCPUs.", "r²SCAN+rVV10 relaxation in a fixed cell, with its SCF unconverged (24 atoms, 18 k-points, spin-polarised, cell with vacuum): 6.1 min on 16 vCPUs (AMD EPYC).", "Together these used 58 vCPU-hours.", "These runs were for 3 cuts of its faces together."]}}